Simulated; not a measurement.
{"formula": "Cs2Np3O8(SeO3)2", "space_group": "P-1", "property": "Bader charges", "method": {"name": "r²SCAN+U (U = 1 eV on Np), with Bader's analysis of the density", "program": "our DFT code", "known_error": "In our tests on over 100 crystals, our DFT code's and VASP's mean charges of an element differed by 0.01 e in the median, and by about 0.3 e at most, in perchlorates, where our DFT code's match a calculation with all the electrons."}, "notes": ["Sites are numbered by element in the order of the structure's list, and are given only where an element's atoms differ by 0.05 e or more.", "A Bader charge is not an oxidation state: in a salt it's usually smaller, and in an alloy it also counts how the atoms share the space.", "Our own script averages the atoms' charges, and gives any maximum of the density on a bond between two like atoms of a non-metal or metalloid to those atoms.", "The values leave out spin–orbit coupling.", "The remaining notes are on the crystal's structure and ground state.", "The ground state's moments on neptunium are the spins alone, without the orbital moments that spin–orbit coupling brings. The real moments on neptunium, and their order, may be quite different, or they may vanish.", "With spin–orbit coupling a gap in r²SCAN+U is usually too narrow, so it needn't be nearer the real one than the gap without.", "r²SCAN+U can choose the wrong magnetic order, or give one to a crystal that really has none."], "caution": "The crystal's structure or ground state is in some doubt; see the notes after the results.", "structure": {"cell": {"a": 6.92, "b": 7.72, "c": 8.672, "alpha": 112.11, "beta": 99.17, "gamma": 100.64}, "sites": [["Cs", "2i", 0.2902, 0.6533, 0.1927], ["Np", "1a", 0, 0, 0], ["Np", "2i", 0.4057, 0.8099, 0.7754], ["Se", "2i", 0.1446, 0.3196, 0.4423], ["O", "2i", 0.0289, 0.7381, 0.7477], ["O", "2i", 0.0539, 0.1771, 0.9162], ["O", "2i", 0.2359, 0.5604, 0.4994], ["O", "2i", 0.3157, 0.9794, 0.0238], ["O", "2i", 0.3209, 0.2214, 0.355], ["O", "2i", 0.3713, 0.9824, 0.6918], ["O", "2i", 0.4299, 0.6261, 0.8492]], "relaxed_in": "r²SCAN+U (U = 1 eV on Np)", "starting_structure": "a guess, made by putting other elements into another crystal's structure, and relaxing or resizing it with learned potentials"}, "values": {"mean_charges_e": {"Cs": 0.92, "Np": 2.9, "Se": 2.09, "O": -1.05}, "charges_of_unlike_sites_e": {"O1": -1.17, "O2": -0.92, "O3": -1.15, "O4": -1.14, "O5": -1.17, "O6": -0.89, "O7": -0.93}, "mean_basin_volumes_Å3": {"Cs": 37.8, "Np": 14.3, "Se": 18.0, "O": 16.3}}, "ground_state": {"method": "r²SCAN+U", "program": "our DFT code", "energy_above_hull_meV_per_atom": 0, "magnetic_order": "ferrimagnetic", "kind_of_order_is_decided_in_this_method": false}, "notes_on_the_results": {"notes": ["The basins leave out 6% of the cell, where the density is under 0.001 electrons per bohr³.", "The remaining notes are on the crystal's structure and ground state.", "The magnetic order is undecided, since the lowest states are too close to rank with confidence."]}, "run_times": {"this_property": ["Our DFT code, r²SCAN+U single point with Bader charges (21 atoms, 96 k-points, spin-polarised): 5.9 min on 16 vCPUs (Intel Xeon)."]}}